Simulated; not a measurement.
{"material": "amorphous Al₀.₅Ta₀.₅O₁.₇₁N₀.₁₉ on monolayer MoSe₂", "family": "amorphous insulators on monolayer channels", "design": {"channel": "MoSe2", "host": "Ta", "guest": "Al", "share": 0.5, "nitrogen": 0.1}, "what": "one periodic stack of amorphous Al₀.₅Ta₀.₅O₁.₇₁N₀.₁₉ and monolayer MoSe₂, with two interfaces", "formula": "Al22Mo12Ta22H8N8O80Se24", "method": "A stack is periodic, with one perfect trigonal prismatic sheet of 12 formula units between the two faces of a film of the insulator. The film was melted and quenched alone by the learned potential PET-MAD, with every mass set to 25 u, and four hydrogens on each face, which extra anions balance (two H₂O in an oxide). Restraints kept it within 21 Å, the anions apart, and each hydrogen on an anion near its face. That potential, with D3's dispersion, laid the sheet on the film and set the stack's height. Then r²SCAN+rVV10 relaxed its atoms for up to about eight steps at Γ, and r²SCAN at one other k-point lined up the sheet and the film's middle by the potentials at their atoms. The insulator's edges are medians over 6 cells of the glass alone, which PET-MAD quenched and r²SCAN relaxed. They are from PBE0 with 1/ε∞ of exact exchange, in one snapshot of PET-MAD's zero-point and 300 K vibrations. The sheet is cut from the 2H crystal, as r²SCAN+rVV10 relaxes that. Its edges are the free sheet's in HSE06, each moved as spin–orbit coupling moves r²SCAN's. The code is our DFT code, but for the crystal, the spin–orbit shifts and the glass's ε∞, which are VASP's.", "check_against_measurements": {"summary": "This method failed its check, against 20 barriers for holes by photoemission on MoS₂ and WS₂ of one or more layers. A change of insulator was 1.31 eV off (root mean square), where 0.5 was allowed and predicting no change gives 1.28. The values were 1.0 eV off, and the worst, one each of TiO₂ and ZnO, 2.5 eV. Three changes of channel on silica were 0.95 eV off, against 0.57. Six conduction edges by internal photoemission were from 0.4 eV too low to 1.4 eV too high. These figures are from before hydrogen was tethered to the anions in the melt. The channel's gap, which the barrier for electrons subtracts, is unchecked, as are the density, the permittivity and the bonds.", "properties": {}}, "caveats": ["The barriers rest on the dipoles of the film's faces, which the potential and the assumed amount of hydrogen set, and the standard errors leave that out. The potential feels no long-range field, and nothing keeps a film unpolarised. So a stack's barriers are for the film's middle, between faces whose own can differ by 2 eV. An insulator that is grown on a sheet may meet it quite differently, and its screening of the sheet's gap isn't included.", "A stack has a gap if r²SCAN gives it over 0.3 eV at its one k-point. The others are averaged in, and the mean is unsound if they are the majority.", "By our own rule, a cell is partly crystallised if its cations' strongest Bragg peak is over half a perfect crystal's. Glassy ones have 0.15 to 0.4 of it, and some lie between.", "The hybrid's gaps of these glasses can miss those of real films by about 2 eV either way. Silica's is 9.9 eV against a measured 8.9 (Afanas'ev and Stesmans, 2000).", "The quick quench leaves defects in some films, such as molecules of water, or silicon with under four anions."], "this_stack": {"electron_barrier_ev": 1.79, "hole_barrier_ev": 1.758, "r2scan_gap_at_one_k_point_ev": 2.002}, "mean_of_all_stacks": {"electron_barrier_ev": 0.963, "hole_barrier_ev": 2.58, "percent_with_a_gap": 100.0}, "partly_crystallised": false, "strongest_bragg_peak_of_the_cations": 0.181, "closest_pair_across_without_hydrogen": {"atoms": "Se–O", "angstrom": 3.04}, "hydrogens_on_no_anion": 0, "oxygens_with_two_or_more_hydrogens": 0, "quench_ps": 13.8, "structure_from_learned_potential": {"lattice_angstrom": [[11.46, 0.0, 0.0], [-5.73, 9.924, 0.0], [0.0, 0.0, 25.965]], "sites_fractional": [["Mo", 0.1608, 0.652, 0.0583], ["Se", 0.8261, 0.3168, 0.9945], ["Se", 0.8278, 0.3205, 0.1225], ["Mo", 0.3266, 0.9839, 0.0596], ["Se", 0.9939, 0.652, 0.994], ["Se", 0.9913, 0.6492, 0.1207], ["Mo", 0.1609, 0.1531, 0.0584], ["Se", 0.8274, 0.8194, 0.9943], ["Se", 0.826, 0.8175, 0.1215], ["Mo", 0.3274, 0.4853, 0.0584], ["Se", 0.9939, 0.1521, 0.9946], ["Se", 0.9941, 0.153, 0.1223], ["Mo", 0.494, 0.8185, 0.059], ["Se", 0.1607, 0.4853, 0.9947], ["Se", 0.1604, 0.4853, 0.1219], ["Mo", 0.4922, 0.3177, 0.0583], ["Se", 0.1617, 0.9858, 0.995], ["Se", 0.1601, 0.987, 0.1217], ["Mo", 0.6593, 0.6519, 0.0575], ["Se", 0.3266, 0.3185, 0.9943], ["Se", 0.327, 0.3193, 0.1225], ["Mo", 0.8277, 0.9855, 0.0587], ["Se", 0.4924, 0.6523, 0.9944], ["Se", 0.4942, 0.6512, 0.1223], ["Mo", 0.6618, 0.1516, 0.0596], ["Se", 0.3277, 0.8191, 0.9951], ["Se", 0.3263, 0.8171, 0.1228], ["Mo", 0.8254, 0.4839, 0.0574], ["Se", 0.4944, 0.1488, 0.9971], ["Se", 0.494, 0.1527, 0.1228], ["Mo", 0.9936, 0.8187, 0.058], ["Se", 0.6584, 0.4841, 0.9939], ["Se", 0.6586, 0.485, 0.1204], ["Mo", 0.9936, 0.3188, 0.0584], ["Se", 0.6607, 0.9851, 0.9953], ["Se", 0.6615, 0.9849, 0.1229], ["O", 0.8188, 0.8025, 0.7367], ["Al", 0.8882, 0.6342, 0.2476], ["O", 0.4291, 0.1744, 0.6281], ["O", 0.1585, 0.122, 0.6222], ["O", 0.2269, 0.2593, 0.2629], ["Ta", 0.0481, 0.5439, 0.3336], ["Ta", 0.4369, 0.4392, 0.7227], ["O", 0.5565, 0.447, 0.4268], ["O", 0.9445, 0.4251, 0.5819], ["O", 0.4318, 0.2796, 0.3537], ["O", 0.0314, 0.8621, 0.3541], ["Ta", 0.5095, 0.1103, 0.8317], ["O", 0.5776, 0.0319, 0.3757], ["O", 0.6875, 0.5078, 0.3385], ["N", 0.3299, 0.8899, 0.6092], ["Al", 0.8977, 0.8733, 0.4721], ["N", 0.6104, 0.1077, 0.5789], ["O", 0.3318, 0.5031, 0.7629], ["Ta", 0.9161, 0.8857, 0.7965], ["O", 0.5323, 0.9482, 0.476], ["O", 0.268, 0.3679, 0.5618], ["O", 0.5589, 0.223, 0.4337], ["O", 0.2961, 0.5088, 0.4887], ["Ta", 0.9918, 0.4187, 0.6558], ["O", 0.733, 0.5136, 0.2275], ["O", 0.5406, 0.5524, 0.5665], ["O", 0.1097, 0.3318, 0.8212], ["N", 0.1661, 0.1777, 0.3586], ["Al", 0.2073, 0.3293, 0.4981], ["O", 0.8515, 0.7397, 0.2921], ["O", 0.1793, 0.7313, 0.3285], ["Al", 0.9133, 0.598, 0.8246], ["Ta", 0.6647, 0.4343, 0.7876], ["Al", 0.379, 0.3416, 0.4067], ["Ta", 0.9522, 0.5464, 0.5331], ["O", 0.9813, 0.0324, 0.4341], ["O", 0.0618, 0.4514, 0.7275], ["Al", 0.2345, 0.285, 0.832], ["O", 0.9644, 0.5446, 0.2726], ["O", 0.5591, 0.6149, 0.6957], ["O", 0.0916, 0.6091, 0.6479], ["O", 0.3283, 0.3643, 0.6677], ["O", 0.6249, 0.8606, 0.6593], ["Ta", 0.1423, 0.493, 0.7927], ["Ta", 0.469, 0.0416, 0.4282], ["O", 0.1157, 0.7085, 0.5285], ["O", 0.0796, 0.0196, 0.7761], ["O", 0.5718, 0.7451, 0.8581], ["O", 0.9396, 0.5988, 0.3759], ["O", 0.3007, 0.6345, 0.8282], ["Al", 0.0377, 0.4198, 0.4338], ["O", 0.8907, 0.8416, 0.5395], ["O", 0.761, 0.6624, 0.6301], ["Al", 0.9138, 0.1186, 0.472], ["O", 0.3099, 0.2585, 0.7751], ["O", 0.5389, 0.5684, 0.2693], ["Al", 0.6026, 0.3512, 0.3813], ["O", 0.8311, 0.5486, 0.7615], ["Al", 0.6112, 0.4625, 0.274], ["O", 0.8203, 0.7298, 0.4317], ["N", 0.2936, 0.9964, 0.3996], ["O", 0.8744, 0.9332, 0.6395], ["Al", 0.0281, 0.9112, 0.2859], ["O", 0.5519, 0.075, 0.6907], ["N", 0.4595, 0.1993, 0.8828], ["O", 0.0809, 0.9098, 0.4703], ["O", 0.6938, 0.2902, 0.3466], ["Ta", 0.5234, 0.9032, 0.7032], ["N", 0.7477, 0.4872, 0.8553], ["Ta", 0.7724, 0.19, 0.3673], ["O", 0.1465, 0.4358, 0.3143], ["O", 0.0555, 0.2954, 0.4668], ["O", 0.2347, 0.003, 0.702], ["Ta", 0.6254, 0.2226, 0.6343], ["Ta", 0.268, 0.0221, 0.6327], ["O", 0.2243, 0.0095, 0.2935], ["O", 0.3493, 0.7639, 0.696], ["O", 0.4787, 0.2886, 0.2607], ["Al", 0.6807, 0.536, 0.5823], ["Al", 0.6452, 0.9075, 0.8323], ["Al", 0.2618, 0.7129, 0.6356], ["O", 0.3133, 0.6152, 0.5996], ["O", 0.8028, 0.3042, 0.6672], ["O", 0.3476, 0.9801, 0.5062], ["Al", 0.2035, 0.8903, 0.3449], ["O", 0.3501, 0.0283, 0.7956], ["Ta", 0.5743, 0.7205, 0.3047], ["Ta", 0.165, 0.0701, 0.4207], ["O", 0.6495, 0.7112, 0.3675], ["Ta", 0.4067, 0.5883, 0.546], ["O", 0.1727, 0.5568, 0.4002], ["O", 0.5594, 0.5298, 0.7929], ["Ta", 0.4652, 0.9493, 0.5535], ["O", 0.655, 0.3845, 0.6079], ["O", 0.6832, 0.8849, 0.2709], ["N", 0.2672, 0.2309, 0.4588], ["O", 0.5855, 0.0104, 0.8578], ["O", 0.8029, 0.5662, 0.5357], ["O", 0.9899, 0.118, 0.5377], ["O", 0.0691, 0.3163, 0.6401], ["O", 0.5455, 0.6837, 0.4737], ["Ta", 0.7265, 0.767, 0.6722], ["Ta", 0.987, 0.9878, 0.5818], ["Al", 0.3163, 0.1947, 0.3006], ["O", 0.3589, 0.4318, 0.8677], ["O", 0.9396, 0.3751, 0.3764], ["Al", 0.1699, 0.8775, 0.5173], ["Ta", 0.4383, 0.5856, 0.8287], ["Al", 0.2039, 0.2951, 0.6211], ["O", 0.6382, 0.2498, 0.7931], ["O", 0.551, 0.3638, 0.7237], ["O", 0.9519, 0.7669, 0.8319], ["Ta", 0.8429, 0.6838, 0.3651], ["O", 0.9817, 0.0324, 0.2766], ["O", 0.9445, 0.4665, 0.4721], ["Al", 0.6096, 0.8513, 0.4894], ["Al", 0.2521, 0.0847, 0.7615], ["O", 0.0335, 0.5491, 0.8251], ["Al", 0.2843, 0.5433, 0.3576], ["O", 0.387, 0.4951, 0.3889], ["O", 0.5125, 0.8035, 0.5497], ["O", 0.1301, 0.9318, 0.5759], ["O", 0.4076, 0.6898, 0.3241], ["N", 0.0292, 0.807, 0.226], ["O", 0.8823, 0.1697, 0.3186], ["O", 0.1875, 0.1461, 0.8716], ["O", 0.8108, 0.1623, 0.4342], ["O", 0.5853, 0.8943, 0.768], ["Ta", 0.0771, 0.2115, 0.3057], ["Al", 0.5544, 0.5986, 0.4204], ["O", 0.7792, 0.9413, 0.4827], ["O", 0.8176, 0.9527, 0.8294], ["H", 0.002, 0.8426, 0.1949], ["H", 0.7807, 0.9471, 0.2699], ["H", 0.4777, 0.2656, 0.2249], ["H", 0.12, 0.8182, 0.2162], ["H", 0.5205, 0.2677, 0.9091], ["H", 0.7302, 0.4794, 0.8935], ["H", 0.3608, 0.1767, 0.887], ["H", 0.1321, 0.1332, 0.9012]]}, "structure_after_r2scan": {"lattice_angstrom": [[11.46, 0.0, 0.0], [-5.73, 9.924, 0.0], [0.0, 0.0, 25.965]], "sites_fractional": [["Mo", 0.1651, 0.5989, 0.0526], ["Se", 0.8319, 0.2653, 0.9886], ["Se", 0.8326, 0.2661, 0.1171], ["Mo", 0.3327, 0.9312, 0.0524], ["Se", 0.9984, 0.5986, 0.9884], ["Se", 0.9979, 0.599, 0.1166], ["Mo", 0.1654, 0.0998, 0.0523], ["Se", 0.831, 0.7649, 0.9883], ["Se", 0.831, 0.765, 0.1164], ["Mo", 0.3322, 0.4331, 0.0532], ["Se", 0.998, 0.0992, 0.9886], ["Se", 0.9987, 0.0989, 0.1166], ["Mo", 0.4988, 0.7653, 0.0528], ["Se", 0.1658, 0.4326, 0.9886], ["Se", 0.165, 0.4326, 0.117], ["Mo", 0.4974, 0.2637, 0.0526], ["Se", 0.1657, 0.9324, 0.9882], ["Se", 0.167, 0.9337, 0.1151], ["Mo", 0.6643, 0.5984, 0.0528], ["Se", 0.332, 0.2672, 0.9892], ["Se", 0.3317, 0.2653, 0.1169], ["Mo", 0.8318, 0.9319, 0.0525], ["Se", 0.4982, 0.5989, 0.9887], ["Se", 0.4989, 0.5991, 0.1173], ["Mo", 0.6663, 0.0988, 0.0532], ["Se", 0.3323, 0.7646, 0.9883], ["Se", 0.3318, 0.765, 0.1168], ["Mo", 0.8318, 0.4317, 0.0527], ["Se", 0.4998, 0.097, 0.9892], ["Se", 0.4984, 0.0979, 0.1169], ["Mo", 0.9981, 0.7654, 0.0523], ["Se", 0.6645, 0.4315, 0.9894], ["Se", 0.6636, 0.4302, 0.1163], ["Mo", 0.9988, 0.2661, 0.0527], ["Se", 0.6652, 0.9322, 0.9887], ["Se", 0.6659, 0.9318, 0.117], ["O", 0.8174, 0.816, 0.7379], ["Al", 0.8818, 0.6459, 0.2485], ["O", 0.4297, 0.1911, 0.6296], ["O", 0.1586, 0.1368, 0.6242], ["O", 0.2237, 0.2719, 0.2651], ["Ta", 0.0416, 0.5562, 0.3347], ["Ta", 0.4375, 0.4544, 0.7245], ["O", 0.5545, 0.4618, 0.4274], ["O", 0.9433, 0.4404, 0.5836], ["O", 0.4277, 0.293, 0.3552], ["O", 0.0274, 0.8724, 0.3555], ["Ta", 0.5129, 0.1254, 0.8326], ["O", 0.5729, 0.0447, 0.378], ["O", 0.6841, 0.5199, 0.3383], ["N", 0.3302, 0.9038, 0.6112], ["Al", 0.896, 0.8861, 0.4741], ["N", 0.6115, 0.1244, 0.5801], ["O", 0.3346, 0.5212, 0.7651], ["Ta", 0.9169, 0.9009, 0.7973], ["O", 0.5287, 0.96, 0.4781], ["O", 0.2697, 0.3803, 0.5634], ["O", 0.5564, 0.2374, 0.4349], ["O", 0.2903, 0.5216, 0.4914], ["Ta", 0.9916, 0.4326, 0.6574], ["O", 0.7267, 0.5309, 0.2266], ["O", 0.5409, 0.5682, 0.5683], ["O", 0.1105, 0.3459, 0.8237], ["N", 0.1598, 0.1877, 0.3603], ["Al", 0.2032, 0.3413, 0.5002], ["O", 0.8476, 0.7531, 0.2933], ["O", 0.1724, 0.743, 0.3295], ["Al", 0.9151, 0.6128, 0.8246], ["Ta", 0.6663, 0.4463, 0.7878], ["Al", 0.3769, 0.3555, 0.4083], ["Ta", 0.95, 0.56, 0.5344], ["O", 0.978, 0.0437, 0.4357], ["O", 0.0667, 0.4639, 0.7285], ["Al", 0.2347, 0.2986, 0.8345], ["O", 0.9546, 0.5537, 0.2746], ["O", 0.5594, 0.6278, 0.6966], ["O", 0.0901, 0.6233, 0.6498], ["O", 0.326, 0.3797, 0.6702], ["O", 0.6229, 0.8733, 0.6609], ["Ta", 0.1444, 0.5063, 0.7944], ["Ta", 0.4667, 0.0558, 0.4306], ["O", 0.1137, 0.7223, 0.5302], ["O", 0.0794, 0.0353, 0.7761], ["O", 0.5725, 0.7592, 0.8601], ["O", 0.9332, 0.609, 0.3781], ["O", 0.3007, 0.6451, 0.8322], ["Al", 0.0358, 0.4336, 0.4354], ["O", 0.8898, 0.8555, 0.5417], ["O", 0.7629, 0.6768, 0.6319], ["Al", 0.911, 0.1309, 0.4734], ["O", 0.3103, 0.2743, 0.777], ["O", 0.5327, 0.5803, 0.2714], ["Al", 0.5998, 0.3647, 0.3818], ["O", 0.8325, 0.5589, 0.7616], ["Al", 0.6066, 0.4762, 0.274], ["O", 0.8186, 0.7444, 0.4326], ["N", 0.2909, 0.0095, 0.4015], ["O", 0.874, 0.9481, 0.6407], ["Al", 0.0243, 0.9222, 0.2873], ["O", 0.5527, 0.0895, 0.6919], ["N", 0.4719, 0.2249, 0.8826], ["O", 0.0794, 0.9237, 0.4725], ["O", 0.6907, 0.3023, 0.3478], ["Ta", 0.5224, 0.9169, 0.7051], ["N", 0.7492, 0.5033, 0.8554], ["Ta", 0.7697, 0.2027, 0.3693], ["O", 0.1412, 0.449, 0.3158], ["O", 0.0528, 0.3077, 0.4675], ["O", 0.2384, 0.02, 0.7039], ["Ta", 0.6254, 0.2378, 0.6359], ["Ta", 0.2696, 0.0385, 0.6346], ["O", 0.2212, 0.0219, 0.2955], ["O", 0.3481, 0.7774, 0.6986], ["O", 0.4745, 0.3013, 0.2618], ["Al", 0.681, 0.5515, 0.5838], ["Al", 0.6462, 0.9219, 0.834], ["Al", 0.261, 0.7268, 0.638], ["O", 0.3113, 0.6286, 0.6014], ["O", 0.8027, 0.3191, 0.6695], ["O", 0.3473, 0.9968, 0.5086], ["Al", 0.201, 0.9035, 0.3467], ["O", 0.3508, 0.0452, 0.7983], ["Ta", 0.5687, 0.733, 0.3061], ["Ta", 0.1628, 0.0838, 0.4226], ["O", 0.644, 0.7223, 0.3687], ["Ta", 0.4042, 0.6009, 0.5478], ["O", 0.1689, 0.5709, 0.4017], ["O", 0.5572, 0.5391, 0.7945], ["Ta", 0.4654, 0.9645, 0.5556], ["O", 0.6559, 0.4, 0.6093], ["O", 0.6757, 0.8974, 0.272], ["N", 0.265, 0.245, 0.46], ["O", 0.5901, 0.0275, 0.8594], ["O", 0.8014, 0.5814, 0.5364], ["O", 0.9933, 0.1323, 0.5383], ["O", 0.0676, 0.3299, 0.64], ["O", 0.5406, 0.6967, 0.4751], ["Ta", 0.727, 0.7822, 0.6733], ["Ta", 0.9878, 0.0023, 0.5833], ["Al", 0.3133, 0.2071, 0.302], ["O", 0.3597, 0.4435, 0.8704], ["O", 0.9362, 0.3865, 0.3785], ["Al", 0.1697, 0.8918, 0.5192], ["Ta", 0.4391, 0.5981, 0.8316], ["Al", 0.2038, 0.3096, 0.623], ["O", 0.6411, 0.2625, 0.793], ["O", 0.5503, 0.3763, 0.7245], ["O", 0.9522, 0.781, 0.8318], ["Ta", 0.8393, 0.6966, 0.366], ["O", 0.979, 0.0442, 0.2775], ["O", 0.9414, 0.4779, 0.4739], ["Al", 0.6069, 0.8644, 0.4917], ["Al", 0.2526, 0.1005, 0.7635], ["O", 0.0352, 0.5637, 0.8255], ["Al", 0.2791, 0.5561, 0.3589], ["O", 0.3812, 0.5075, 0.391], ["O", 0.5114, 0.8175, 0.552], ["O", 0.1312, 0.9475, 0.5776], ["O", 0.4021, 0.7024, 0.3257], ["N", 0.03, 0.8158, 0.2283], ["O", 0.8764, 0.1784, 0.3208], ["O", 0.1898, 0.1566, 0.8717], ["O", 0.8049, 0.1713, 0.4363], ["O", 0.5833, 0.9072, 0.77], ["Ta", 0.0727, 0.2224, 0.3069], ["Al", 0.5498, 0.612, 0.4217], ["O", 0.777, 0.9536, 0.4854], ["O", 0.8184, 0.9669, 0.8308], ["H", 0.0143, 0.8559, 0.1958], ["H", 0.7733, 0.9581, 0.2712], ["H", 0.4683, 0.2803, 0.2255], ["H", 0.1209, 0.8223, 0.2228], ["H", 0.536, 0.2967, 0.9073], ["H", 0.7292, 0.5045, 0.8932], ["H", 0.374, 0.2031, 0.8874], ["H", 0.1286, 0.1338, 0.9002]]}, "definitions": "The barrier for holes is the channel's valence edge less the insulator's, and that for electrons is the insulator's conduction edge less the channel's. By our own rule, the glass's valence edge passes over one filled level for every 20 anions, which in oxides usually puts it 0.2 to 0.7 eV under the highest, and with nitrogen can put it further. Its conduction edge passes over up to as many empty levels that are spread over fewer than ten atoms.", "run_times": ["r²SCAN and HSE06 on the channel in our DFT code, 2 runs (3 to 12 atoms): 10 to 58 s each on 16 vCPUs (AMD EPYC).", "melt, quench and vibrations of the glass with PET-MAD, 6 runs (110 atoms): 1,590 to 1,681 s each on 4 vCPUs (AMD EPYC).", "r²SCAN relaxation of the glass in our DFT code, 6 runs (110 atoms): 153 to 321 s each on 16 vCPUs (AMD EPYC, Intel Xeon).", "levels of the glass in our DFT code, once with HSE06 and twice with dielectric-dependent PBE0, 6 runs (110 atoms): 190 to 351 s each on 16 vCPUs (AMD EPYC).", "melt and quench of the film with PET-MAD, 16 runs (140 atoms): 858 to 1,289 s each on 4 vCPUs (Intel Xeon).", "relaxation of the sheet on the film with PET-MAD and D3, 16 runs (176 atoms): 309 to 745 s each on 4 vCPUs (AMD EPYC, Intel Xeon).", "r²SCAN+rVV10 relaxation of the stack in our DFT code, 16 runs (176 atoms): 89 to 219 s each on 16 vCPUs (AMD EPYC, Intel Xeon)."]}